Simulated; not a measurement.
{"series": "Ions by the loss of O from SnOClₙ, in the gas", "what_changes": "the number of Cl ligands, n", "about": "These values are gathered from the members' own records, and the series may have further members that aren't given here. A pair of members is compared in the methods that have both. The methods disagree on it if two put it in opposite orders, each by more than any stated margin, and it's otherwise too close to tell if one is within that margin. Signs are counted likewise. A percentage is null where the mean size is within the margin. Agreement between methods doesn't show that they're right.", "quantities": [{"quantity": "the threshold at 0 K of dissociative attachment, with the electron on what is lost, in eV", "methods_and_checks": ["A threshold is the least energy that an electron has to bring for the parts at rest, with no barrier or resonance calculated, and a negative one means that the step gives out energy. Single points in PySCF, in a triple-zeta basis with diffuse functions (quadruple zeta for CCSD(T)), on ωB97X-D3(BJ) structures, with a shared spin–orbit shift and, unless the value is vertical, zero-point energy. A member may never have been made. Each ion has the lowest form that any start reached. Other isomers weren't searched for, and may lie lower. Thresholds of attachment aren't checked against measurements."], "members": [{"member": "e⁻ + SnO → Sn + O⁻", "note": "One determinant may give only part of the spin–orbit lowering of the free Sn, so thresholds that produce it may be too high.", "ωB97M-V": 3.77, "PBE0-D3(BJ)": 3.77, "r²SCAN-D4": 3.95, "B2GP-PLYP-D3(BJ)": 4.14, "CCSD(T)": 4.09}, {"member": "e⁻ + SnOCl → SnCl + O⁻", "ωB97M-V": 1.9, "PBE0-D3(BJ)": 1.98, "r²SCAN-D4": 2.08, "B2GP-PLYP-D3(BJ)": 1.92, "CCSD(T)": 1.95}, {"member": "e⁻ + SnOCl2 → SnCl2 + O⁻", "ωB97M-V": 0.71, "PBE0-D3(BJ)": 0.81, "r²SCAN-D4": 0.95, "B2GP-PLYP-D3(BJ)": 0.89, "CCSD(T)": 0.99}], "agreement": {"margin": 0.05, "all methods": {"on_each_member's_sign": {"agree": 3, "disagree": 0}, "on_each_pair's_order": {"agree": 3, "disagree": 0}}, "PBE0-D3(BJ) against ωB97M-V": {"on_each_member's_sign": {"agree": 3, "disagree": 0}, "on_each_pair's_order": {"agree": 3, "disagree": 0}, "mean_difference": 0.06, "mean_absolute_difference_as_percent_of_the_mean_size": 2.8, "mean_absolute_difference_in_changes_between_members_as_percent_of_their_mean_size": 3.3}, "r²SCAN-D4 against ωB97M-V": {"on_each_member's_sign": {"agree": 3, "disagree": 0}, "on_each_pair's_order": {"agree": 3, "disagree": 0}, "mean_difference": 0.2, "mean_absolute_difference_as_percent_of_the_mean_size": 9.4, "mean_absolute_difference_in_changes_between_members_as_percent_of_their_mean_size": 2.0}, "B2GP-PLYP-D3(BJ) against ωB97M-V": {"on_each_member's_sign": {"agree": 3, "disagree": 0}, "on_each_pair's_order": {"agree": 3, "disagree": 0}, "mean_difference": 0.19, "mean_absolute_difference_as_percent_of_the_mean_size": 8.9, "mean_absolute_difference_in_changes_between_members_as_percent_of_their_mean_size": 11.4}, "CCSD(T) against ωB97M-V": {"on_each_member's_sign": {"agree": 3, "disagree": 0}, "on_each_pair's_order": {"agree": 3, "disagree": 0}, "mean_difference": 0.217, "mean_absolute_difference_as_percent_of_the_mean_size": 10.2, "mean_absolute_difference_in_changes_between_members_as_percent_of_their_mean_size": 8.8}}}, {"quantity": "the threshold at 0 K of dissociative ionisation, in eV", "methods_and_checks": ["A threshold is the least energy that an electron has to bring for the parts at rest, with no barrier or resonance calculated, and a negative one means that the step gives out energy. Single points in PySCF, in a triple-zeta basis with diffuse functions (quadruple zeta for CCSD(T)), on ωB97X-D3(BJ) structures, with a shared spin–orbit shift and, unless the value is vertical, zero-point energy. A member may never have been made. Each ion has the lowest form that any start reached. Other isomers weren't searched for, and may lie lower. The check that follows covers only the members that are marked as within it. On 16 measured thresholds of dissociative ionisation (of halomethanes, three hydrides and three carbonyls), ωB97M-V is off by a mean of 0.25 eV (2.1%), which passes the limit of 3% that was set beforehand, as do its trends."], "members": [{"member": "e⁻ + SnO → Sn⁺ + O + 2 e⁻", "ωB97M-V": 12.28, "PBE0-D3(BJ)": 12.29, "r²SCAN-D4": 12.69, "B2GP-PLYP-D3(BJ)": 12.57, "CCSD(T)": 12.61}, {"member": "e⁻ + SnOCl → SnCl⁺ + O + 2 e⁻", "ωB97M-V": 10.53, "PBE0-D3(BJ)": 10.54, "r²SCAN-D4": 10.81, "B2GP-PLYP-D3(BJ)": 10.42, "CCSD(T)": 10.5}, {"member": "e⁻ + SnOCl2 → SnCl2⁺ + O + 2 e⁻", "ωB97M-V": 12.12, "PBE0-D3(BJ)": 12.02, "r²SCAN-D4": 12.26, "B2GP-PLYP-D3(BJ)": 12.23, "CCSD(T)": 12.39}], "agreement": {"margin": 0.05, "all methods": {"on_each_member's_sign": {"agree": 3, "disagree": 0}, "on_each_pair's_order": {"agree": 3, "disagree": 0}}, "PBE0-D3(BJ) against ωB97M-V": {"on_each_member's_sign": {"agree": 3, "disagree": 0}, "on_each_pair's_order": {"agree": 3, "disagree": 0}, "mean_difference": -0.0267, "mean_absolute_difference_as_percent_of_the_mean_size": 0.3, "mean_absolute_difference_in_changes_between_members_as_percent_of_their_mean_size": 6.3}, "r²SCAN-D4 against ωB97M-V": {"on_each_member's_sign": {"agree": 3, "disagree": 0}, "on_each_pair's_order": {"agree": 3, "disagree": 0}, "mean_difference": 0.277, "mean_absolute_difference_as_percent_of_the_mean_size": 2.4, "mean_absolute_difference_in_changes_between_members_as_percent_of_their_mean_size": 15.4}, "B2GP-PLYP-D3(BJ) against ωB97M-V": {"on_each_member's_sign": {"agree": 3, "disagree": 0}, "on_each_pair's_order": {"agree": 3, "disagree": 0}, "mean_difference": 0.0967, "mean_absolute_difference_as_percent_of_the_mean_size": 1.5, "mean_absolute_difference_in_changes_between_members_as_percent_of_their_mean_size": 22.9}, "CCSD(T) against ωB97M-V": {"on_each_member's_sign": {"agree": 3, "disagree": 0}, "on_each_pair's_order": {"agree": 3, "disagree": 0}, "mean_difference": 0.19, "mean_absolute_difference_as_percent_of_the_mean_size": 1.8, "mean_absolute_difference_in_changes_between_members_as_percent_of_their_mean_size": 20.6}}}, {"quantity": "the threshold at 0 K of dissociative attachment, with the electron on what remains, in eV", "methods_and_checks": ["A threshold is the least energy that an electron has to bring for the parts at rest, with no barrier or resonance calculated, and a negative one means that the step gives out energy. Single points in PySCF, in a triple-zeta basis with diffuse functions (quadruple zeta for CCSD(T)), on ωB97X-D3(BJ) structures, with a shared spin–orbit shift and, unless the value is vertical, zero-point energy. A member may never have been made. Each ion has the lowest form that any start reached. Other isomers weren't searched for, and may lie lower. Thresholds of attachment aren't checked against measurements."], "members": [{"member": "e⁻ + SnO → Sn⁻ + O", "ωB97M-V": 4.13, "PBE0-D3(BJ)": 3.89, "r²SCAN-D4": 4.08, "B2GP-PLYP-D3(BJ)": 4.39, "CCSD(T)": 4.24}, {"member": "e⁻ + SnOCl → SnCl⁻ + O", "ωB97M-V": 2.07, "PBE0-D3(BJ)": 1.97, "r²SCAN-D4": 2.12, "B2GP-PLYP-D3(BJ)": 1.99, "CCSD(T)": 1.98}, {"member": "e⁻ + SnOCl2 → SnCl2⁻ + O", "ωB97M-V": 0.58, "PBE0-D3(BJ)": 0.56, "r²SCAN-D4": 0.79, "B2GP-PLYP-D3(BJ)": 0.7, "CCSD(T)": 0.8}], "agreement": {"margin": 0.05, "all methods": {"on_each_member's_sign": {"agree": 3, "disagree": 0}, "on_each_pair's_order": {"agree": 3, "disagree": 0}}, "PBE0-D3(BJ) against ωB97M-V": {"on_each_member's_sign": {"agree": 3, "disagree": 0}, "on_each_pair's_order": {"agree": 3, "disagree": 0}, "mean_difference": -0.12, "mean_absolute_difference_as_percent_of_the_mean_size": 5.3, "mean_absolute_difference_in_changes_between_members_as_percent_of_their_mean_size": 6.2}, "r²SCAN-D4 against ωB97M-V": {"on_each_member's_sign": {"agree": 3, "disagree": 0}, "on_each_pair's_order": {"agree": 3, "disagree": 0}, "mean_difference": 0.07, "mean_absolute_difference_as_percent_of_the_mean_size": 4.6, "mean_absolute_difference_in_changes_between_members_as_percent_of_their_mean_size": 7.3}, "B2GP-PLYP-D3(BJ) against ωB97M-V": {"on_each_member's_sign": {"agree": 3, "disagree": 0}, "on_each_pair's_order": {"agree": 3, "disagree": 0}, "mean_difference": 0.1, "mean_absolute_difference_as_percent_of_the_mean_size": 6.8, "mean_absolute_difference_in_changes_between_members_as_percent_of_their_mean_size": 9.6}, "CCSD(T) against ωB97M-V": {"on_each_member's_sign": {"agree": 3, "disagree": 0}, "on_each_pair's_order": {"agree": 3, "disagree": 0}, "mean_difference": 0.08, "mean_absolute_difference_as_percent_of_the_mean_size": 6.2, "mean_absolute_difference_in_changes_between_members_as_percent_of_their_mean_size": 8.7}}}]}